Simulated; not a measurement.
{"formula": "Ba(OH)I", "space_group": "Pnma", "property": "band gap under pressure", "method": {"name": "r²SCAN+rVV10, from cells of slightly less and more volume with the shape and atoms relaxed, at 0 K", "program": "dft", "known_error": "In our tests of r²SCAN on nine mostly stiff crystals without moments, the gap's dE/d ln V was on average 1.0 eV from the measured one and its dE/dP 7 meV per GPa, though a soft crystal's error per GPa can be many times that."}, "notes": ["The slopes leave out spin–orbit coupling, which can change them.", "The remaining notes are on the crystal's structure and ground state.", "The gap in r²SCAN+rVV10 is typically 20 to 30% too narrow, by our tests.", "With spin–orbit coupling a gap in r²SCAN+rVV10 is usually too narrow, so it needn't be nearer the real one than the gap without."], "caution": "Some of these results are doubtful; see the notes after them.", "values": {"gap_slope_with_pressure_meV_per_GPa": null, "gap_slope_with_log_volume_eV": null, "least_direct_gap_slope_with_log_volume_eV": null, "hydrostatic_bulk_modulus_GPa": 24.3}, "structure": {"cell": {"a": 7.981, "b": 4.481, "c": 11.002}, "sites": [["Ba", "4c", 0.1884, 0.25, 0.0813], ["O", "4c", 0.3676, 0.25, 0.4646], ["H", "4c", 0.285, 0.25, 0.4005], ["I", "4c", 0.4695, 0.25, 0.8195]], "relaxed_in": "r²SCAN+rVV10", "starting_structure": "a calculated one from the Materials Project"}, "ground_state": {"method": "r²SCAN+rVV10", "program": "dft", "energy_above_hull_meV_per_atom": 0, "band_gap_eV": 4.71, "band_gap_with_spin_orbit_eV": 4.43, "magnetic_order": "none"}, "notes_on_the_results": {"notes": ["With 2% less and more volume (steps of 0.02 in ln V), and the shape and atoms relaxed, the pressure changes by +0.51 and −0.47 GPa, which is a bulk modulus of 24.3 GPa. Each 1% of volume changes a by 0.27%, b by 0.20% and c by 0.54%.", "The r²SCAN+rVV10 gap changes by −40 meV when squeezed and by −34 meV when stretched. Those make no single slope. The squeezed side alone gives a dE/d ln V of 2.01 eV and the stretched side −1.70, and neither counts as a result.", "The least direct gap changes by −40 meV when squeezed and by −34 meV when stretched. Those make no single slope. The squeezed side alone gives a dE/d ln V of 2.01 eV and the stretched side −1.70, and neither counts as a result."]}, "run_times": {"this_property": ["r²SCAN+rVV10 relaxation in a fixed cell, 8 runs (16 atoms, 108 k-points): from 11 s (1 step) to 30 s (5 steps) on 16 vCPUs (AMD EPYC), summing to 2.4 min.", "r²SCAN+rVV10 single point with band energies, 3 runs (16 atoms, bands at 28 k-points): from 9 s (45 k-points) to 9 s (30 k-points) on 16 vCPUs (AMD EPYC), summing to 27 s.", "Together these used 45 vCPU-minutes."]}}